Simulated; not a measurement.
{"formula": "MgO", "space_group": "R-3m", "property": "effective masses", "method": {"name": "r²SCAN without spin–orbit coupling or phonons, as the bare bands' conductivity masses, averaged over each edge's carriers at 300 K", "program": "The DFT code and BoltzTraP2 26.3.1", "known_error": "In our tests against HSE06 with spin–orbit coupling, r²SCAN's mean masses were 8% off for the electrons of 12 semiconductors and 13% off for the holes of nine, which were mostly too light."}, "notes": ["A carrier's mass is the harmonic mean over directions.", "The distance to the next band is the least at one k-point, among the states within 0.1 eV of the edge.", "Coordinates of k are in the reciprocal axes of the conventional cell.", "The remaining notes are on the crystal's structure and ground state.", "The gap in r²SCAN is typically 20 to 30% too narrow, by our tests."], "values": {"electron_mass_mₑ": 0.49, "electron_masses_by_direction_mₑ": {"in the ab plane": 0.38, "along c": 1.3}, "electron_density_of_states_mass_mₑ": 0.49, "effective_density_of_conduction_states_at_300_K_per_cm3": 8.7e+18, "conduction_bottom_at": "Γ", "distance_to_the_next_conduction_band_eV": 0.56, "hole_mass_mₑ": 2.5, "hole_masses_by_direction_mₑ": {"in the ab plane": 6.5, "along c": 1.1}, "hole_density_of_states_mass_mₑ": 6.7, "effective_density_of_valence_states_at_300_K_per_cm3": 4.3e+20, "valence_top_at": "near k = (0.05, 0.03, 0.17)", "distance_to_the_next_valence_band_eV": 0.0}, "structure": {"cell": {"a": 2.961, "c": 59.244}, "sites": [["Mg", "3a", 0, 0, 0], ["Mg", "3b", 0, 0, 0.5], ["Mg", "6c", 0, 0, 0.0846], ["Mg", "6c", 0, 0, 0.2077], ["Mg", "6c", 0, 0, 0.3756], ["O", "6c", 0, 0, 0.1461], ["O", "6c", 0, 0, 0.2692], ["O", "6c", 0, 0, 0.3129], ["O", "6c", 0, 0, 0.4385]], "relaxed_in": "r²SCAN", "starting_structure": "a calculated one from the Alexandria database"}, "ground_state": {"method": "r²SCAN", "program": "dft", "energy_above_hull_meV_per_atom": 66, "magnetic_order": "none"}, "notes_on_the_results": {"notes": ["The remaining notes are on the crystal's structure and ground state.", "The crystal lies 66 meV per atom above another structure of this formula, a measured one (COD 9006768) in space group Fm-3m."]}, "run_times": {"this_property": ["r²SCAN single point with band energies, 3 runs (16 atoms, 64 k-points): from 6 s (bands at 1 k-point) to 11 s (bands at 62 k-points) on 4 vCPUs (AMD EPYC), summing to 27 s.", "r²SCAN single point with band energies, 4 runs (16 atoms, 64 k-points): from 7 s (bands at 93 k-points) to 13 s (bands at 320 k-points) on 16 vCPUs (AMD EPYC), summing to 35 s.", "BoltzTraP2, band interpolation and Boltzmann transport (16 atoms, 13 bands, 424 irreducible k-points): 36 s on 4 vCPUs (AMD EPYC).", "Together these used 14 vCPU-minutes."]}}